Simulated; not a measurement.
{"material": "amorphous LuScO₃ on 4H-SiC", "family": "amorphous insulators on GaN and silicon carbide", "design": {"channel": "4H-SiC", "host": "Lu", "guest": "Sc", "share": 0.5, "nitrogen": 0}, "what": "one cell of amorphous LuScO₃", "formula": "Lu21Sc21O63", "method": "Quenched from the melt with the learned potential PET-MAD, which also gave the vibrations, and relaxed with its cell in r²SCAN (our DFT code). The gap with vibrations is from one snapshot, so its difference from the gap at rest is noisy. A gap is at Γ. It passes over one filled level for every 20 anions, and up to as many empty ones that are spread over fewer than ten atoms. The optical permittivity is from r²SCAN in VASP.", "check_against_measurements": {"summary": "Barriers for holes were compared with 18 photoemission values from three groups, mostly of simple oxides on GaN. A change of insulator within one group's values was 0.63 eV off, against 1.03 eV for predicting no change, but among the metal oxides alone it was hardly better than predicting no change. Barriers for electrons failed the same check (1.6 eV off, no better than no change), and oxynitrides, the interface's own dipole and the other properties are unchecked.", "properties": {"barrier for holes": {"bar": "missed, with an error in a change of 0.63 eV, where 0.5 was allowed and predicting no change gives 1.03", "least_change_taken_as_resolved": "0.65 eV"}}, "failed": {"barrier for electrons": "an error in a change of 1.63 eV, against a bar of 0.50 and 1.60 for predicting no change"}}, "known_limit": "Against 12 measured cases on GaN and SiC, ten of this method's conduction edges were within about 0.8 eV, as often high as low. MgO's was about 3 eV too low, and that of an oxide of Al and Ti 1.5 eV too high. So a change in the barrier for electrons between insulators was no better than predicting none.", "caveats": ["By our own rule, a cell is partly crystallised if its cations' strongest Bragg peak is over half a perfect crystal's. Glassy ones have 0.15 to 0.4 of it, and some lie between.", "The hybrid's gaps of these glasses can miss those of real films by about 2 eV either way. Silica's is 9.9 eV against a measured 8.9 (Afanas'ev and Stesmans, 2000), and MgO's barriers on GaN are 2.3 eV for holes and 0.1 for electrons, against a measured 1.2 and 2.8 (Supardan and colleagues, 2019)."], "quench_ps": 14.4, "partly_crystallised": false, "density_g_cm3": 6.849, "optical_permittivity_zz": 3.949, "gap_ev": {"r2scan": 4.221, "hse06": 5.401, "dielectric_dependent_pbe0": 6.173, "dielectric_dependent_pbe0_with_vibrations": 5.879}, "cations": {"Lu": {"anions_around": 6.19, "median_bond_angstrom": 2.22}, "Sc": {"anions_around": 5.905, "median_bond_angstrom": 2.121}}, "largest_force_left_ev_angstrom": 0.025, "structure_from_learned_potential": {"lattice_angstrom": [[11.132, 0.0, 0.0], [0.0, 11.132, 0.0], [0.0, 0.0, 11.132]], "sites_fractional": [["O", 0.5047, 0.7644, 0.2472], ["Lu", 0.1083, 0.8908, 0.3126], ["Lu", 0.5595, 0.368, 0.1691], ["Sc", 0.796, 0.2677, 0.0528], ["Lu", 0.708, 0.7723, 0.3087], ["O", 0.075, 0.837, 0.9211], ["O", 0.6215, 0.2487, 0.0207], ["Lu", 0.3304, 0.1664, 0.2734], ["O", 0.3884, 0.2796, 0.1327], ["O", 0.2796, 0.5329, 0.8157], ["Lu", 0.868, 0.0221, 0.273], ["O", 0.6939, 0.9511, 0.2217], ["O", 0.6258, 0.6726, 0.4514], ["Lu", 0.9164, 0.7864, 0.0287], ["O", 0.0175, 0.0396, 0.4104], ["O", 0.1998, 0.0684, 0.6282], ["O", 0.1657, 0.5367, 0.5454], ["O", 0.4085, 0.7018, 0.5515], ["O", 0.5338, 0.5375, 0.2351], ["Lu", 0.1427, 0.9798, 0.0346], ["O", 0.7601, 0.1112, 0.4175], ["O", 0.0489, 0.0664, 0.8785], ["Lu", 0.3495, 0.9658, 0.5321], ["O", 0.9231, 0.5844, 0.5806], ["O", 0.4311, 0.022, 0.7037], ["O", 0.8354, 0.1927, 0.8799], ["O", 0.2253, 0.0256, 0.2073], ["Sc", 0.8789, 0.5324, 0.1736], ["O", 0.8341, 0.8725, 0.4125], ["O", 0.496, 0.4652, 0.9984], ["O", 0.9908, 0.9271, 0.1567], ["Sc", 0.3941, 0.6446, 0.7257], ["Sc", 0.4117, 0.8977, 0.8601], ["Sc", 0.874, 0.0193, 0.8241], ["O", 0.9784, 0.3779, 0.7689], ["O", 0.9779, 0.3341, 0.4264], ["O", 0.7355, 0.0019, 0.6873], ["O", 0.2841, 0.7836, 0.8077], ["Sc", 0.5936, 0.0784, 0.7513], ["O", 0.2921, 0.862, 0.3756], ["Lu", 0.1356, 0.9196, 0.7439], ["Sc", 0.5689, 0.3833, 0.853], ["O", 0.951, 0.8945, 0.6918], ["O", 0.0182, 0.6178, 0.0503], ["O", 0.0468, 0.4807, 0.247], ["O", 0.725, 0.364, 0.5333], ["Sc", 0.1449, 0.4523, 0.7179], ["Lu", 0.545, 0.2868, 0.514], ["O", 0.5964, 0.2537, 0.3286], ["Sc", 0.3675, 0.8806, 0.2057], ["Sc", 0.9172, 0.7151, 0.7049], ["Lu", 0.8143, 0.2928, 0.7052], ["O", 0.1889, 0.8345, 0.5853], ["O", 0.4238, 0.2655, 0.8712], ["Sc", 0.5898, 0.0559, 0.3483], ["Sc", 0.2272, 0.7039, 0.4792], ["O", 0.5496, 0.9279, 0.4759], ["Lu", 0.795, 0.3065, 0.358], ["O", 0.8015, 0.929, 0.9598], ["O", 0.4225, 0.1338, 0.4455], ["Sc", 0.5847, 0.7921, 0.5864], ["Sc", 0.1646, 0.6209, 0.2032], ["O", 0.0802, 0.7, 0.3606], ["O", 0.29, 0.5767, 0.3403], ["O", 0.471, 0.0426, 0.1973], ["Sc", 0.9168, 0.5123, 0.8849], ["Lu", 0.0332, 0.2534, 0.92], ["O", 0.6239, 0.7064, 0.9906], ["O", 0.4476, 0.4391, 0.4731], ["Lu", 0.2936, 0.1817, 0.7533], ["O", 0.2289, 0.3143, 0.6075], ["O", 0.6082, 0.251, 0.7062], ["Lu", 0.6314, 0.8891, 0.0454], ["Lu", 0.4718, 0.64, 0.0854], ["Sc", 0.663, 0.6491, 0.826], ["Lu", 0.1745, 0.6703, 0.9259], ["Lu", 0.7455, 0.5535, 0.5343], ["Lu", 0.4579, 0.1389, 0.0152], ["O", 0.8326, 0.5307, 0.361], ["O", 0.2774, 0.5687, 0.0665], ["O", 0.8434, 0.6803, 0.8696], ["Sc", 0.4672, 0.6115, 0.3778], ["Lu", 0.0806, 0.1902, 0.5211], ["O", 0.9247, 0.3927, 0.0213], ["O", 0.0513, 0.6044, 0.7901], ["Sc", 0.8575, 0.9983, 0.5444], ["O", 0.5606, 0.0103, 0.9149], ["O", 0.7455, 0.4527, 0.8291], ["O", 0.811, 0.6996, 0.1678], ["O", 0.7334, 0.7059, 0.6616], ["Lu", 0.3043, 0.3907, 0.9864], ["O", 0.5241, 0.7765, 0.7621], ["O", 0.7526, 0.3948, 0.1802], ["O", 0.8964, 0.2026, 0.201], ["O", 0.2042, 0.7949, 0.1494], ["Sc", 0.0034, 0.5308, 0.429], ["O", 0.1908, 0.3151, 0.8444], ["O", 0.5346, 0.5332, 0.7517], ["Sc", 0.0607, 0.3016, 0.2327], ["Sc", 0.2713, 0.416, 0.4579], ["O", 0.1446, 0.2675, 0.081], ["O", 0.2974, 0.0405, 0.9152], ["O", 0.9274, 0.1506, 0.6329], ["O", 0.4272, 0.8395, 0.032], ["O", 0.1992, 0.2781, 0.3555]]}, "structure_after_r2scan": {"lattice_angstrom": [[11.577, -0.321, -0.091], [-0.321, 11.117, -0.012], [-0.091, -0.012, 10.608]], "sites_fractional": [["O", 0.4816, 0.7671, 0.2549], ["Lu", 0.1075, 0.8814, 0.3219], ["Lu", 0.5694, 0.3847, 0.1729], ["Sc", 0.7963, 0.296, 0.0289], ["Lu", 0.6878, 0.744, 0.2993], ["O", 0.0942, 0.8458, 0.9221], ["O", 0.6229, 0.2632, 0.0143], ["Lu", 0.3066, 0.1793, 0.2614], ["O", 0.3955, 0.2915, 0.1278], ["O", 0.3149, 0.5481, 0.816], ["Lu", 0.8641, 0.0184, 0.2474], ["O", 0.6883, 0.9378, 0.2093], ["O", 0.5989, 0.6835, 0.4745], ["Lu", 0.9387, 0.7897, 0.0259], ["O", 0.9968, 0.0243, 0.4081], ["O", 0.1959, 0.0546, 0.6107], ["O", 0.1423, 0.5146, 0.5459], ["O", 0.3679, 0.6419, 0.5555], ["O", 0.5609, 0.562, 0.2422], ["Lu", 0.1444, 0.0074, 0.0382], ["O", 0.7649, 0.1002, 0.3992], ["O", 0.063, 0.0732, 0.854], ["Lu", 0.3617, 0.9922, 0.5252], ["O", 0.8947, 0.5396, 0.6163], ["O", 0.4175, 0.0519, 0.7081], ["O", 0.8479, 0.1988, 0.8763], ["O", 0.2312, 0.009, 0.2254], ["Sc", 0.8777, 0.5534, 0.1938], ["O", 0.7735, 0.8562, 0.4437], ["O", 0.5177, 0.4787, 0.9916], ["O", 0.0006, 0.9295, 0.1596], ["Sc", 0.4377, 0.6421, 0.7179], ["Sc", 0.4066, 0.9069, 0.8442], ["Sc", 0.882, 0.0308, 0.8077], ["O", 0.9968, 0.3798, 0.7761], ["O", 0.9583, 0.3248, 0.4344], ["O", 0.7325, 0.9864, 0.6819], ["O", 0.2802, 0.8065, 0.7674], ["Sc", 0.5914, 0.0697, 0.7225], ["O", 0.2765, 0.8506, 0.4138], ["Lu", 0.1235, 0.9102, 0.728], ["Sc", 0.5835, 0.3695, 0.8481], ["O", 0.9383, 0.902, 0.6888], ["O", 0.0176, 0.6199, 0.0674], ["O", 0.0297, 0.4776, 0.2645], ["O", 0.7161, 0.3655, 0.5228], ["Sc", 0.1597, 0.4564, 0.731], ["Lu", 0.5354, 0.2864, 0.507], ["O", 0.5976, 0.2431, 0.3219], ["Sc", 0.356, 0.8754, 0.198], ["Sc", 0.9331, 0.7086, 0.6928], ["Lu", 0.833, 0.3126, 0.6946], ["O", 0.0847, 0.7597, 0.6053], ["O", 0.4281, 0.2754, 0.8551], ["Sc", 0.5957, 0.0501, 0.331], ["Sc", 0.2076, 0.6912, 0.5006], ["O", 0.5502, 0.9797, 0.501], ["Lu", 0.7865, 0.2889, 0.3547], ["O", 0.8275, 0.9343, 0.959], ["O", 0.3937, 0.1599, 0.4392], ["Sc", 0.6441, 0.8311, 0.5899], ["Sc", 0.1571, 0.6114, 0.2087], ["O", 0.0745, 0.6898, 0.3613], ["O", 0.2766, 0.5667, 0.343], ["O", 0.4614, 0.0417, 0.1927], ["Sc", 0.9562, 0.517, 0.9063], ["Lu", 0.0391, 0.2497, 0.9225], ["O", 0.6194, 0.7173, 0.9686], ["O", 0.4417, 0.4283, 0.4497], ["Lu", 0.2808, 0.1776, 0.7624], ["O", 0.2193, 0.3071, 0.6154], ["O", 0.626, 0.2441, 0.7057], ["Lu", 0.6605, 0.8973, 0.0134], ["Lu", 0.4758, 0.6495, 0.0814], ["Sc", 0.7026, 0.6223, 0.8433], ["Lu", 0.214, 0.7005, 0.9327], ["Lu", 0.7207, 0.5572, 0.5439], ["Lu", 0.4658, 0.1438, 0.0133], ["O", 0.8242, 0.5757, 0.3734], ["O", 0.2881, 0.5699, 0.0737], ["O", 0.872, 0.6705, 0.8728], ["Sc", 0.4493, 0.6122, 0.3858], ["Lu", 0.0763, 0.1876, 0.5188], ["O", 0.9606, 0.3808, 0.0426], ["O", 0.0863, 0.5996, 0.8149], ["Sc", 0.8568, 0.9957, 0.5352], ["O", 0.5635, 0.0166, 0.9061], ["O", 0.766, 0.4375, 0.874], ["O", 0.8097, 0.7125, 0.1546], ["O", 0.7478, 0.7093, 0.6773], ["Lu", 0.3361, 0.412, 0.9723], ["O", 0.5194, 0.8132, 0.7274], ["O", 0.7595, 0.4071, 0.1831], ["O", 0.8757, 0.1992, 0.1867], ["O", 0.1996, 0.7852, 0.1557], ["Sc", 0.9864, 0.5193, 0.4506], ["O", 0.2008, 0.323, 0.8666], ["O", 0.5796, 0.526, 0.7285], ["Sc", 0.0342, 0.3015, 0.2218], ["Sc", 0.2636, 0.414, 0.4586], ["O", 0.1235, 0.1996, 0.1019], ["O", 0.3068, 0.0488, 0.9322], ["O", 0.9201, 0.1531, 0.6333], ["O", 0.3936, 0.8126, 0.0104], ["O", 0.1769, 0.2793, 0.353]]}, "run_times": ["r²SCAN and HSE06 on the channel's crystal in our DFT code (8 atoms): 8 s on 16 vCPUs (Intel Xeon).", "melt, quench and vibrations of the glass with PET-MAD, 6 runs (105 atoms): 1,645 to 2,265 s each on 4 vCPUs (AMD EPYC).", "r²SCAN relaxation of the glass in our DFT code, 6 runs (105 atoms): 235 to 772 s each on 16 vCPUs (AMD EPYC, Intel Xeon).", "levels of the glass in our DFT code, once with HSE06 and twice with dielectric-dependent PBE0, 6 runs (105 atoms): 438 to 767 s each on 16 vCPUs (AMD EPYC, Intel Xeon).", "melt and quench of the insulator on the channel with PET-MAD, 10 runs (275 atoms): 1,118 to 1,828 s each on 16 vCPUs (AMD EPYC).", "r²SCAN relaxation of the stack in our DFT code, 10 runs (371 atoms): 284 to 699 s each on 16 vCPUs (AMD EPYC, Intel Xeon)."]}